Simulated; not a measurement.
{"material": "amorphous Nb₃₅Ti₃₅Zr₃₀ oxide", "nominal_atomic_percent": {"Nb": 11.02, "O": 68.5, "Ti": 11.02, "Zr": 9.45}, "how_its_cells_were_made": "The learned potential PET-MAD-S 1.6 cooled 6 melts of about 100 atoms (starting temperature 3600 to 4300 K) at 78 to 95 K/ps, with its pressure corrected to DFT's, to 45% of their starting temperature, and then to 300 K in a few ps. VASP, in r²SCAN+rVV10 without spin, then relaxed each glass's atoms and volume at 0 K. Springs kept the hot anions from pairing. So fast a quench leaves more disorder than a real glass has, and the composition may really crystallise or unmix.", "cell": "Number 6 of 6. One cell's values scatter about the glass's.", "atoms_in_the_cell": {"Nb": 10, "O": 67, "Ti": 11, "Zr": 10}, "structure": {"method": "A learned potential's quench, last relaxed in r²SCAN+rVV10 by our DFT code.", "cubic_cell_side_angstrom": 10.666, "positions_angstrom": {"Nb": [[9.12, 9.47, 3.58], [3.82, 1.0, 6.8], [7.74, 8.36, 9.76], [0.14, 3.9, 6.1], [8.2, 2.01, 1.88], [3.55, 7.73, 6.11], [0.24, 5.49, 8.73], [3.17, 6.92, 2.93], [5.98, 4.34, 3.5], [4.95, 4.14, 10.55]], "O": [[3.45, 8.85, 9.58], [6.66, 2.6, 3.48], [0.13, 10.39, 4.18], [1.74, 7.71, 1.86], [5.01, 2.58, 9.55], [10.34, 7.11, 8.09], [9.3, 3.01, 2.93], [7.06, 7.09, 8.59], [9.62, 4.31, 7.52], [7.53, 5.29, 2.62], [8.05, 3.35, 0.58], [6.41, 9.54, 10.28], [5.14, 6.59, 3.31], [8.99, 0.87, 6.88], [3.73, 2.85, 6.64], [0.93, 2.37, 7.17], [1.4, 5.0, 7.14], [3.46, 9.57, 6.78], [6.85, 5.26, 4.96], [5.39, 0.32, 7.9], [3.83, 0.19, 0.49], [2.78, 6.41, 4.79], [2.87, 5.38, 2.1], [1.25, 1.16, 0.07], [2.91, 8.84, 4.27], [6.91, 4.17, 7.56], [0.55, 9.31, 6.6], [9.22, 9.83, 10.04], [3.16, 3.01, 0.79], [8.16, 9.54, 5.38], [10.08, 4.91, 4.63], [2.32, 0.71, 5.44], [7.82, 7.97, 3.15], [2.37, 7.47, 7.45], [4.38, 5.85, 6.62], [1.4, 1.81, 2.87], [9.8, 2.2, 9.19], [8.04, 9.37, 7.93], [10.4, 2.36, 5.01], [1.75, 3.9, 4.77], [0.72, 4.09, 1.68], [3.59, 5.26, 10.14], [5.56, 8.09, 6.27], [10.03, 9.07, 1.85], [6.85, 7.24, 0.7], [4.37, 4.1, 4.43], [7.98, 0.25, 3.16], [6.63, 4.88, 10.04], [7.46, 1.43, 9.25], [9.83, 6.26, 2.11], [5.31, 4.23, 1.73], [5.38, 0.5, 5.36], [6.31, 1.25, 1.29], [9.18, 7.32, 10.57], [9.38, 4.91, 9.82], [5.72, 9.43, 3.02], [8.29, 6.71, 6.18], [4.18, 8.05, 1.54], [9.52, 0.99, 1.12], [9.92, 7.87, 4.59], [0.32, 0.19, 8.42], [1.31, 3.77, 9.53], [0.99, 6.14, 10.44], [2.72, 0.79, 8.33], [3.66, 0.8, 3.05], [1.75, 10.21, 1.86], [1.08, 9.0, 10.32]], "Ti": [[3.22, 4.49, 5.76], [0.47, 3.26, 3.31], [2.61, 1.38, 1.43], [6.06, 7.83, 2.3], [0.05, 10.35, 0.56], [2.94, 9.07, 0.58], [2.13, 10.43, 3.8], [0.97, 1.99, 9.02], [1.99, 4.54, 0.5], [0.07, 7.36, 1.06], [8.99, 0.51, 8.66]], "Zr": [[5.56, 0.68, 10.07], [8.17, 5.61, 0.72], [9.48, 8.28, 6.57], [5.66, 0.68, 3.26], [6.48, 5.95, 6.92], [1.93, 9.36, 8.3], [0.21, 0.7, 6.16], [8.05, 3.47, 9.02], [8.65, 6.23, 4.15], [6.47, 9.85, 6.51]]}}, "density": {"method": "The volume that VASP's r²SCAN+rVV10 gave after the learned potential's quench.", "known_error": "It was 4% from the measured density (root mean square) in 45 oxide glasses and dense films.", "g_per_cm3": 4.71}, "thermal_conductivity": {"method": "Calculated by the harmonic theory of Allen and Feldman, in r²SCAN+rVV10 without spin, by our plane-wave PAW DFT code. That relaxed the cell's atoms again at its volume, to 0.003 eV/Å, and found its force constants by perturbation theory, at 500 eV and Γ. They were interpolated to 4×4×4 wavevectors, with the long-ranged forces of the Born charges. A mode's diffusivity sums its couplings to the others by the heat flux, and we gave that sum's delta function a Gaussian's standard deviation of 1.2 meV, which is four spacings of the lower half of the modes. The modes have Bose–Einstein statistics, and the structure is frozen at every temperature. Anharmonicity, the long free paths of sound waves, any electrons' heat and a film's interfaces are left out.", "known_error": "It usually reads low, and it failed its check on films. For about 55 bulk oxide glasses at room temperature, it gave a median 0.8 of the measured value, and 0.65 to 1.1 for eight in ten. About a quarter of those were measured as diffusivities, which we multiplied by our own heat capacities. For 19 oxide and nitride films the median was 0.8 too, but that range was 0.5 to 1.6, and it predicted the changes between one laboratory's films no better than assuming none. In–Zn and In–Ga–Zn oxides read 0.45 to 0.75, and no oxide of Hf or Zr could be checked. Other temperatures are nearly unchecked, and the cold values can be much lower still, as Si₃N₄'s was at 100 K.", "at_300_k_w_per_m_k": 1.02, "along_x_y_and_z_at_300_k_w_per_m_k": [0.982, 0.995, 1.09], "by_temperature_w_per_m_k": {"100 K": 0.468, "150 K": 0.681, "200 K": 0.834, "250 K": 0.944, "300 K": 1.02, "400 K": 1.12, "500 K": 1.18, "600 K": 1.21}}, "dielectric_response": {"method": "Perturbation theory in r²SCAN+rVV10 by our DFT code, on a shifted 2×2×2 mesh, with the ions' part from the harmonic modes at Γ. One soft mode can dominate that part in a cell.", "known_error": "These weren't themselves checked against measurements. In 356 oxide cells both constants were a median 2% above those of a method in VASP, whose static constant erred by about 25% against measured oxides. That one was 1.6 to 1.8 times too high for five of nine films with much La or Zr, and only 0.4 to 0.6 of the four highest measured constants, those of Nb₂O₅, SrTa₂O₆, LaLuO₃ and a bismuth borate.", "electronic_dielectric_constant": 5.14, "static_dielectric_constant": 31.2, "mean_born_charges_e": {"Nb": 6.38, "O": -2.68, "Ti": 5.44, "Zr": 5.58}}, "run_times": ["r²SCAN+rVV10 relaxation, perturbation theory with a field and Allen–Feldman sums in our DFT code (98 atoms): 498 s on 16 vCPUs (AMD EPYC)."]}